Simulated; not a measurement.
{"formula": "Ag2Sn", "space_group": "C2/m", "property": "Mössbauer parameters", "of": {"nucleus": "119Sn"}, "method": {"name": "r²SCAN", "program": "dft", "known_error": "In our tests its isomer shifts missed 27 measured ones by 0.12 mm/s on average, and its splittings were typically a quarter off, and too large for tin(II)."}, "notes": ["The parameters are for atoms at rest. Velocities are for the γ ray of 23.87 keV. The splitting has the sign of eQVzz, for the excited level's tabulated quadrupole moment Q of −132 mb (Stone, IAEA, INDC(NDS)-0833, 2021).", "The isomer shift is against CaSnO₃ or SnO₂, from the density at the nucleus by a straight line that is fitted to the measured shifts of 27 sites. How well it ranks similar crystals hasn't been tested.", "Spin–orbit coupling is left out, which can move the gradients at and beside Sn. In our tests it moved some heavy elements' by next to nothing, and Bi's in Bi₂Se₃ by over half.", "Where the asymmetry is near 1, the signs and Vzz's axis say little.", "The remaining notes are on the crystal's structure and ground state.", "r²SCAN puts grey tin, the reference for Sn, about 0.1 eV per atom too far below white tin, the metal (against the real difference in Mehl et al., arXiv:2010.07168). So a metal's formation energy can be about 0.1 eV too high for each Sn atom, as our fit to measured intermetallics also finds, with a wide scatter. That changes its energy above the hull only where elemental Sn is a competing phase."], "values": {"sites": {"Sn": {"isomer_shift_mm_per_s": 2.34, "quadrupole_splitting_mm_per_s": -0.53, "Vzz_1e21_V_per_m2": 5.77, "asymmetry": 0.83, "Vzz_axis": "towards a neighbouring Ag"}}}, "structure": {"cell": {"a": 9.39, "b": 4.225, "c": 6.377, "beta": 109.58}, "sites": [["Ag", "2a", 0, 0, 0], ["Ag", "2c", 0, 0, 0.5], ["Ag", "4i", 0.3332, 0, 0.1642], ["Sn", "4i", 0.3366, 0, 0.69]], "relaxed_in": "r²SCAN", "starting_structure": "a calculated one from the Alexandria database"}, "ground_state": {"method": "r²SCAN", "program": "dft", "energy_above_hull_meV_per_atom": 87, "magnetic_order": "none"}, "notes_on_the_results": {"notes": ["By Löwdin's projections, Sn's valence shell holds 1.67 s and 3.02 p electrons, of which the p orbital along the axis of Vzz holds 0.95 electrons, and the two across it 1.03 each on average. These counts move charge from anions to cations, so they compare only between sites with like neighbours, and to about 0.03 electron. In our tests an imbalance of under 0.2 electron followed the gradient poorly. In a few test crystals an s electron was worth about +3.6 mm/s of shift, and a p electron −0.4."]}, "run_times": {"this_property": ["r²SCAN single point with electric field gradients, 2 runs (6 atoms): 17 s (1,728 k-points) and 30 s (3,388 k-points) on 16 vCPUs (AMD EPYC).", "r²SCAN single point (6 atoms, 810 k-points): 37 s on 4 vCPUs (Intel Xeon).", "Together these used 15 vCPU-minutes."]}}